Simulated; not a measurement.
{"step": "BCl* + H* → HCl* + B*", "face": "Ru(0001)", "about": "Part of a network of reactions for the thermal atomic layer deposition of Ru on itself. The slab was cut from the crystal at rev-vdW-DF2's lattice (a = 2.711, c = 4.276 Å), and is 6.4 Å thick, with its lowest 50% of atoms held. In rev-vdW-DF2's tests of this slab with Cl, CO and an adatom, a finer k-mesh than the energies' moved an energy of adsorption by up to 0.01 eV (0.5%), a wider cell (where the site was the same) by 0.01 eV (0.6%), and more held layers by 0.07 eV (3.3%), where the percentages are of those energies' mean size.", "method": "Plane-wave PAW DFT in our DFT code. rev-vdW-DF2 made the structures and vibrations, from starts that learned potentials proposed, and r²SCAN+rVV10, optB88-vdW and RPBE are single points on those structures. optB88-vdW is close kin to rev-vdW-DF2, so their agreement shows little, and RPBE has no dispersion, so it binds large fragments too weakly. A star marks what is adsorbed. Each fragment is alone in its cell on a clean face, where a film that grows is crowded and rough. Energies are electronic, with no zero-point energy unless they say so. The slab is Ru64, with its lowest 32 atoms held, in a cell of 1.02 nm² by 25 Å, with a dipole correction. Its k-mesh is 2×2 shifted for structures and 3×3 shifted for energies, which are extrapolated from a Gaussian smearing of 0.2 eV. Each energy had a search for lower electronic states. rev-vdW-DF2's also tested for a magnet, and the other methods have spin only where it found one. Wavenumbers are with the slab held still, so by the reduced mass the stretch of a bond to one of its atoms is too low, by up to about half where that atom is much the lighter. Reactants and products are each at their lowest found, and apart, from runs that aren't among those timed here. Atoms count as bonded within 1.22 times the sum of their covalent radii plus 0.1 Å, and hollows of different stacking aren't told apart.", "search": "The learned potential PET-MAD began 36 scans and 80 guesses with the bonds half made, and refined the lowest. Another learned potential climbed from 32 copies of the lowest tops. DFT tried 1 of the lowest paths, and a lower one may exist. Moves between sites and conformers are taken to be faster than the step. One calculator jumped between all these structures, which is the likely cause of any warning on its trajectory's energy.", "known_errors": ["Against 15 barriers of small molecules on Ru, Rh, Ir and NiAl, derived from measurements (three are those of functionals that match molecular beams, one of them RPBE), the mean absolute error was 0.41 eV (46% of the mean size) in rev-vdW-DF2, 0.50 (55%) in r²SCAN+rVV10, 0.35 (39%) in optB88-vdW and 0.16 (18%) in RPBE. On average rev-vdW-DF2 put the 7 from the gas 0.56 eV (77%) too low, the 5 splittings on the surface 0.29 eV (31%) too low and the 3 recombinations 0.28 eV (22%) too high. In rev-vdW-DF2, 29 differences between them of over 0.2 eV (0.87 on average) were 58% off, and 86% had the right sign. So rev-vdW-DF2 missed our pass mark (0.2 eV and 25%, with differences under 50% off and 85% right in sign). RPBE met it. Trends between faces are barely tested. No measured case had a halogen, a precursor or a large ligand, or was on Mo or a silicide.", "A random 162 steps were searched again on PET-MAD alone, about three times as hard and from another seed. In rev-vdW-DF2 its top was over 0.1 eV lower (about 14% of a typical barrier) in 24, and that much higher in 11. Only 10 of the lower ones were converged saddles that lead to the products, and those were at most 0.5 eV lower.", "As a test of the program alone, VASP made r²SCAN+rVV10 single points on the same structures for 1099 steps of smaller fragments without spin. Its barriers differed from our DFT code's by a mean 0.004 eV (0.6% of their mean size), and by at most 0.03."], "outcome": "On the lowest proposed path DFT couldn't converge this step's saddle, so the barrier is only an estimate, which may be too high or too low. The top is no stationary point: DFT relaxed it with its reacting coordinates held where PET-MAD's path was highest, and with springs on any other bond within the adsorbate that was about to part. ", "reaction_energy_eV": {"rev-vdW-DF2": 1.65, "r²SCAN+rVV10": 1.65, "optB88-vdW": 1.64, "RPBE": 1.77, "range": "0.13 eV, 8% of their mean size (0.01 eV without RPBE)", "signs": "agree"}, "in_rev-vdW-DF2": {"apart": {"BCl*": "B to 3 Ru", "H*": "H to 3 Ru", "B*": "B to 3 Ru", "HCl*": "Cl to 1 Ru"}, "at_the_top": {"bonds_to_the_slab_Å": {"B1–Ru(s)": [2.05, 2.07, 2.07]}, "own_bonds_Å": {"B1–Cl2": 2.24, "Cl2–H3": 1.51}, "bader_charge_e": -0.05, "bader_charges_e": {"B1": 0.16, "Cl2": -0.36, "H3": 0.15}, "work_function_eV": {"clean": 5.3, "with_it": 5.51}, "d_band_centre_of_the_bonded_atoms_when_clean_eV": -1.46, "largest_move_of_a_slab_atom_Å": 0.11, "wavenumbers_cm-1": "855i 40 67 150 282 404 424 540 1150", "structure_Å": "B1 0.00 0.00 1.29; Cl2 0.02 0.62 3.44; H3 0.01 1.33 2.10; Ru(s) -1.44 -0.84 0.06; Ru(s) 0.00 1.64 0.06; Ru(s) 1.44 -0.84 0.06"}}, "run_times": ["a search for a fragment's poses with the learned potential PET-MAD (66 atoms): 114 s on 16 vCPUs (Intel Xeon).", "a search for a step's saddles with the learned potential PET-MAD (67 atoms): 1,957 s on 16 vCPUs (Intel Xeon).", "rev-vdW-DF2 search for a saddle and its ends in our DFT code, with the learned potential PET-MAD choosing the steps (67 atoms): 1,079 s on 16 vCPUs (AMD EPYC).", "rev-vdW-DF2 relaxation of a slab in our DFT code (64 atoms): 29 s on 16 vCPUs (AMD EPYC).", "rev-vdW-DF2 single point on a slab in our DFT code, with a search for lower electronic states, 3 runs (64 to 67 atoms): 18 to 381 s each on 16 vCPUs (AMD EPYC).", "r²SCAN+rVV10 single point on a slab in our DFT code, with a search for lower electronic states, 2 runs (64 to 67 atoms): 115 to 161 s each on 16 vCPUs (AMD EPYC).", "optB88-vdW single point on a slab in our DFT code, with a search for lower electronic states, 2 runs (64 to 67 atoms): 35 to 56 s each on 16 vCPUs (AMD EPYC).", "RPBE single point on a slab in our DFT code, with a search for lower electronic states, 2 runs (64 to 67 atoms): 31 to 46 s each on 16 vCPUs (AMD EPYC).", "searches for saddles and their ends with a learned potential, and not DFT (67 atoms): 14 s on one shared H100.", "rev-vdW-DF2 force constants of an adsorbate by finite differences in our DFT code (67 atoms): 351 s on 16 vCPUs (AMD EPYC)."]}